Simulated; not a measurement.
{"formula": "Ba4PtTi3O12", "space_group": "P3m1", "property": "band gap", "method": {"name": "HSE06, without phonons or spin–orbit coupling, but for the values that name the coupling", "program": "dft", "known_error": "We have no test on such crystals, and in our tests on nine compounds of Pd, Pt or Ir without moments, none an oxide, fluoride or chloride, HSE06 missed the measured gap by 0.3 eV on average, either way."}, "notes": ["Whether the gap is direct is left open, since the calculated cell is nearly 2 copies of a smaller one, whose bands it folds together.", "If this gap lies between the filled and the empty d levels of Pt, excitations within that shell can absorb light far below it.", "The change that spin–orbit coupling makes to the gap is from HSE06 made self-consistent with it.", "HSE06's band edges weren't searched for again with the coupling, so its gap with that may really be narrower."], "caution": "The crystal's structure or ground state is in some doubt; see the notes after the results.", "structure": {"cell": {"a": 5.726, "c": 28.18}, "sites": [["Ba", "1a", 0, 0, 0], ["Ba", "1a", 0, 0, 0.1527], ["Ba", "1a", 0, 0, 0.4952], ["Ba", "1a", 0, 0, 0.6538], ["Ba", "1b", "1/3", "2/3", 0.2489], ["Ba", "1b", "1/3", "2/3", 0.4066], ["Ba", "1b", "1/3", "2/3", 0.7508], ["Ba", "1b", "1/3", "2/3", 0.9059], ["Ba", "1c", "2/3", "1/3", 0.0767], ["Ba", "1c", "2/3", "1/3", 0.3275], ["Ba", "1c", "2/3", "1/3", 0.5731], ["Ba", "1c", "2/3", "1/3", 0.8288], ["Pt", "1a", 0, 0, 0.3718], ["Pt", "1a", 0, 0, 0.8737], ["Pt", "1b", "1/3", "2/3", 0.533], ["Ti", "1a", 0, 0, 0.2754], ["Ti", "1a", 0, 0, 0.777], ["Ti", "1b", "1/3", "2/3", 0.0282], ["Ti", "1b", "1/3", "2/3", 0.1235], ["Ti", "1b", "1/3", "2/3", 0.6265], ["Ti", "1c", "2/3", "1/3", 0.1997], ["Ti", "1c", "2/3", "1/3", 0.4506], ["Ti", "1c", "2/3", "1/3", 0.7011], ["Ti", "1c", "2/3", "1/3", 0.9517], ["O", "3d", 0.1517, 0.8483, 0.3255], ["O", "3d", 0.1516, 0.8484, 0.8271], ["O", "3d", 0.1808, 0.8192, 0.5806], ["O", "3d", 0.1844, 0.8156, 0.0781], ["O", "3d", 0.5007, 0.4993, 0.9941], ["O", "3d", 0.5011, 0.4989, 0.6641], ["O", "3d", 0.5021, 0.4979, 0.1621], ["O", "3d", 0.5028, 0.4972, 0.4928], ["O", "3d", 0.8291, 0.1709, 0.4129], ["O", "3d", 0.8296, 0.1704, 0.9145], ["O", "3d", 0.8331, 0.1669, 0.2417], ["O", "3d", 0.833, 0.167, 0.7433]], "relaxed_in": "r²SCAN", "starting_structure": "a calculated one from the Materials Project"}, "values": {"band_gap_eV": 2.54, "gap_type": null, "least_direct_gap_eV": null, "band_gap_with_spin_orbit_eV": 2.39}, "ground_state": {"method": "r²SCAN", "program": "dft", "energy_above_hull_meV_per_atom": 3, "band_gap_eV": 1.38, "band_gap_with_spin_orbit_eV": 1.23, "magnetic_order": "none"}, "notes_on_the_results": {"notes": ["The remaining notes are on the crystal's structure and ground state.", "The ground state's band edges weren't searched for again with spin–orbit coupling, so its gap with that may be too wide."]}, "run_times": {"this_property": ["HSE06 single point with band energies, 2 runs (60 atoms): 62 s (9 k-points, bands at 3 k-points) and 3.3 min (16 k-points, bands at 4 k-points) on 32 vCPUs.", "HSE06+SOC single point with band energies (60 atoms, 9 k-points, bands at 3 k-points): 16 min on 32 vCPUs (Intel Xeon).", "Together these used 11 vCPU-hours."]}}